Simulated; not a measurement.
{"formula": "Tl3PaPu2S6", "space_group": "C2/m", "property": "band gap", "method": {"name": "HSE06, without phonons or spin–orbit coupling", "program": "dft", "known_error": "We have no test on such magnets, and in our tests on four magnetic dioxides of actinides HSE06 missed the measured gap by 0.3 eV on average."}, "notes": ["Whether the gap is direct is judged in the zone of the magnetic cell, which is twice as large as the crystal's primitive cell and folds its bands.", "Spin–orbit coupling, which is left out, may narrow or close this gap.", "In our tests on 202 insulators with thallium, it took 0.15 eV off the gap in the median, and up to 1.0.", "HSE06 with spin–orbit coupling isn't set up here for magnets.", "The remaining notes are on the crystal's structure and ground state.", "Few compounds of Pa have been made, so a missing competing phase is likelier than usual.", "A partly filled 5f shell has several states in r²SCAN, and a calculation can end in one that is up to 0.1 eV per atom above the lowest, with another gap and another ranking of the magnetic orders.", "The ground state's moments on protactinium and plutonium are the spins alone, without the orbital moments that spin–orbit coupling brings. The real moments on protactinium and plutonium, and their order, may be quite different, or they may vanish.", "r²SCAN puts the filled 5f levels of protactinium and plutonium too high and the empty ones too low, which can close a gap.", "r²SCAN+rVV10 can give a metal moments that are too large, or that the real one lacks, and can choose the wrong order."], "caution": "Some of these results are doubtful; see the notes after them.", "values": {"band_gap_eV": 0.85, "gap_type": "indirect", "least_direct_gap_eV": 0.88, "band_gap_with_spin_orbit_eV": null}, "structure": {"cell": {"a": 7.111, "b": 12.28, "c": 7.767, "beta": 107.65}, "sites": [["Tl", "2a", 0, 0, 0], ["Tl", "4g", 0, 0.3313, 0], ["Pa", "2d", 0, 0.5, 0.5], ["Pu", "4h", 0, 0.1654, 0.5], ["S", "4i", 0.2461, 0, 0.7052], ["S", "8j", 0.2285, 0.338, 0.7005]], "relaxed_in": "r²SCAN+rVV10", "starting_structure": "a calculated one from the Alexandria database"}, "ground_state": {"method": "r²SCAN+rVV10", "program": "dft", "energy_above_hull_meV_per_atom": 54, "band_gap_eV": 0.0, "band_gap_with_spin_orbit_eV": 0.0, "magnetic_order": "antiferromagnetic", "kind_of_order_is_decided_in_this_method": false}, "notes_on_the_results": {"notes": ["HSE06's state is the lower of two that were found with the d or f orbitals filled differently, by 18 meV per atom.", "The structure was relaxed as a metal's, since r²SCAN+rVV10 leaves it no gap.", "The remaining notes are on the crystal's structure and ground state.", "The magnetic order is undecided, since the lowest states are too close to rank with confidence.", "Spin–orbit coupling takes the ground state's density of states at the Fermi level from 0.64 to 0.51 per eV per atom."]}, "run_times": {"this_property": ["HSE06 single point with band energies, 3 runs (24 atoms, 24 k-points, spin-polarised): from 91 min (bands at 3 k-points) to 7.5 h (bands at 7 k-points) on 32 vCPUs (Intel Xeon), summing to 16 h.", "PBEsol+U single point, 2 runs (24 atoms, 4 k-points, spin-polarised): 50 to 63 s each on 4 vCPUs (Intel Xeon).", "PBEsol+U single point (24 atoms, 4 k-points, spin-polarised): 89 s on 16 vCPUs (Intel Xeon).", "PBEsol+U search for the lowest filling of the orbitals (24 atoms, 4 k-points, spin-polarised, light settings): 20 min on 4 vCPUs (Intel Xeon).", "Together these used 515 vCPU-hours."]}}